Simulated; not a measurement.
{"series": "Ions by the loss of Me from GeMe(NH2)ₙ, in the gas", "what_changes": "the number of NH2 ligands, n", "about": "These values are gathered from the members' own records, and the series may have further members that aren't given here. A pair of members is compared in the methods that have both. The methods disagree on it if two put it in opposite orders, each by more than any stated margin, and it's otherwise too close to tell if one is within that margin. Signs are counted likewise. A percentage is null where the mean size is within the margin. Agreement between methods doesn't show that they're right.", "quantities": [{"quantity": "the threshold at 0 K of dissociative attachment, with the electron on what is lost, in eV", "methods_and_checks": ["A threshold is the least energy that an electron has to bring for the parts at rest, with no barrier or resonance calculated, and a negative one means that the step gives out energy. Single points in PySCF, in a triple-zeta basis with diffuse functions (quadruple zeta for CCSD(T)), on ωB97X-D3(BJ) structures, with a shared spin–orbit shift and, unless the value is vertical, zero-point energy. A member may never have been made. Each ion has the lowest form that any start reached. Other isomers weren't searched for, and may lie lower. Thresholds of attachment aren't checked against measurements."], "members": [{"member": "e⁻ + GeMe → Ge + CH3⁻", "note": "One determinant may give only part of the spin–orbit lowering of the free Ge, so thresholds that produce it may be too high.", "ωB97M-V": 2.56, "PBE0-D3(BJ)": 2.67, "r²SCAN-D4": 2.63, "B2GP-PLYP-D3(BJ)": 2.61, "CCSD(T)": 2.51}, {"member": "e⁻ + GeMe(NH2) → Ge(NH2) + CH3⁻", "ωB97M-V": 2.69, "PBE0-D3(BJ)": 2.75, "r²SCAN-D4": 2.67, "B2GP-PLYP-D3(BJ)": 2.75, "CCSD(T)": 2.69}, {"member": "e⁻ + GeMe(NH2)2 → Ge(NH2)2 + CH3⁻", "ωB97M-V": 0.92, "PBE0-D3(BJ)": 1.17, "r²SCAN-D4": 1.14, "B2GP-PLYP-D3(BJ)": 1.04, "CCSD(T)": 0.95}, {"member": "e⁻ + GeMe(NH2)3 → Ge(NH2)3 + CH3⁻", "ωB97M-V": 3.28, "PBE0-D3(BJ)": 3.28, "r²SCAN-D4": 3.11, "B2GP-PLYP-D3(BJ)": 3.34, "CCSD(T)": 3.35}], "agreement": {"margin": 0.05, "all methods": {"on_each_member's_sign": {"agree": 4, "disagree": 0}, "on_each_pair's_order": {"agree": 5, "disagree": 0, "too_close_to_tell": 1}}, "PBE0-D3(BJ) against ωB97M-V": {"on_each_member's_sign": {"agree": 4, "disagree": 0}, "on_each_pair's_order": {"agree": 6, "disagree": 0}, "mean_difference": 0.105, "mean_absolute_difference_as_percent_of_the_mean_size": 4.4, "mean_absolute_difference_in_changes_between_members_as_percent_of_their_mean_size": 11.1}, "r²SCAN-D4 against ωB97M-V": {"on_each_member's_sign": {"agree": 4, "disagree": 0}, "on_each_pair's_order": {"agree": 5, "disagree": 0, "too_close_to_tell": 1}, "mean_difference": 0.025, "mean_absolute_difference_as_percent_of_the_mean_size": 5.1, "mean_absolute_difference_in_changes_between_members_as_percent_of_their_mean_size": 17.5}, "B2GP-PLYP-D3(BJ) against ωB97M-V": {"on_each_member's_sign": {"agree": 4, "disagree": 0}, "on_each_pair's_order": {"agree": 6, "disagree": 0}, "mean_difference": 0.0725, "mean_absolute_difference_as_percent_of_the_mean_size": 3.1, "mean_absolute_difference_in_changes_between_members_as_percent_of_their_mean_size": 2.9}, "CCSD(T) against ωB97M-V": {"on_each_member's_sign": {"agree": 4, "disagree": 0}, "on_each_pair's_order": {"agree": 6, "disagree": 0}, "mean_difference": 0.0125, "mean_absolute_difference_as_percent_of_the_mean_size": 1.6, "mean_absolute_difference_in_changes_between_members_as_percent_of_their_mean_size": 5.4}}}, {"quantity": "the threshold at 0 K of dissociative ionisation, in eV", "methods_and_checks": ["A threshold is the least energy that an electron has to bring for the parts at rest, with no barrier or resonance calculated, and a negative one means that the step gives out energy. Single points in PySCF, in a triple-zeta basis with diffuse functions (quadruple zeta for CCSD(T)), on ωB97X-D3(BJ) structures, with a shared spin–orbit shift and, unless the value is vertical, zero-point energy. A member may never have been made. Each ion has the lowest form that any start reached. Other isomers weren't searched for, and may lie lower. The check that follows covers only the members that are marked as within it. On 16 measured thresholds of dissociative ionisation (of halomethanes, three hydrides and three carbonyls), ωB97M-V is off by a mean of 0.25 eV (2.1%), which passes the limit of 3% that was set beforehand, as do its trends."], "members": [{"member": "e⁻ + GeMe → Ge⁺ + CH3 + 2 e⁻", "ωB97M-V": 10.27, "PBE0-D3(BJ)": 10.42, "r²SCAN-D4": 10.45, "B2GP-PLYP-D3(BJ)": 10.28, "CCSD(T)": 10.35}, {"member": "e⁻ + GeMe(NH2) → Ge(NH2)⁺ + CH3 + 2 e⁻", "ωB97M-V": 9.5, "PBE0-D3(BJ)": 9.57, "r²SCAN-D4": 9.52, "B2GP-PLYP-D3(BJ)": 9.5, "CCSD(T)": 9.59}, {"member": "e⁻ + GeMe(NH2)2 → Ge(NH2)2⁺ + CH3 + 2 e⁻", "ωB97M-V": 9.66, "PBE0-D3(BJ)": 9.64, "r²SCAN-D4": 9.51, "B2GP-PLYP-D3(BJ)": 9.64, "CCSD(T)": 9.74}, {"member": "e⁻ + GeMe(NH2)3 → Ge(NH2)3⁺ + CH3 + 2 e⁻", "ωB97M-V": 9.36, "PBE0-D3(BJ)": 9.28, "r²SCAN-D4": 9.19, "B2GP-PLYP-D3(BJ)": 9.3, "CCSD(T)": 9.41}], "agreement": {"margin": 0.05, "all methods": {"on_each_member's_sign": {"agree": 4, "disagree": 0}, "on_each_pair's_order": {"agree": 5, "disagree": 0, "too_close_to_tell": 1}}, "PBE0-D3(BJ) against ωB97M-V": {"on_each_member's_sign": {"agree": 4, "disagree": 0}, "on_each_pair's_order": {"agree": 6, "disagree": 0}, "mean_difference": 0.03, "mean_absolute_difference_as_percent_of_the_mean_size": 0.8, "mean_absolute_difference_in_changes_between_members_as_percent_of_their_mean_size": 27.0}, "r²SCAN-D4 against ωB97M-V": {"on_each_member's_sign": {"agree": 4, "disagree": 0}, "on_each_pair's_order": {"agree": 5, "disagree": 0, "too_close_to_tell": 1}, "mean_difference": -0.03, "mean_absolute_difference_as_percent_of_the_mean_size": 1.3, "mean_absolute_difference_in_changes_between_members_as_percent_of_their_mean_size": 42.2}, "B2GP-PLYP-D3(BJ) against ωB97M-V": {"on_each_member's_sign": {"agree": 4, "disagree": 0}, "on_each_pair's_order": {"agree": 6, "disagree": 0}, "mean_difference": -0.0175, "mean_absolute_difference_as_percent_of_the_mean_size": 0.2, "mean_absolute_difference_in_changes_between_members_as_percent_of_their_mean_size": 8.0}, "CCSD(T) against ωB97M-V": {"on_each_member's_sign": {"agree": 4, "disagree": 0}, "on_each_pair's_order": {"agree": 6, "disagree": 0}, "mean_difference": 0.075, "mean_absolute_difference_as_percent_of_the_mean_size": 0.8, "mean_absolute_difference_in_changes_between_members_as_percent_of_their_mean_size": 4.2}}}, {"quantity": "the threshold at 0 K of dissociative attachment, with the electron on what remains, in eV", "methods_and_checks": ["A threshold is the least energy that an electron has to bring for the parts at rest, with no barrier or resonance calculated, and a negative one means that the step gives out energy. Single points in PySCF, in a triple-zeta basis with diffuse functions (quadruple zeta for CCSD(T)), on ωB97X-D3(BJ) structures, with a shared spin–orbit shift and, unless the value is vertical, zero-point energy. A member may never have been made. Each ion has the lowest form that any start reached. Other isomers weren't searched for, and may lie lower. Thresholds of attachment aren't checked against measurements."], "members": [{"member": "e⁻ + GeMe → Ge⁻ + CH3", "ωB97M-V": 1.45, "PBE0-D3(BJ)": 1.28, "r²SCAN-D4": 1.06, "B2GP-PLYP-D3(BJ)": 1.4, "CCSD(T)": 1.28}, {"member": "e⁻ + GeMe(NH2) → Ge(NH2)⁻ + CH3", "ωB97M-V": 2.59, "PBE0-D3(BJ)": 2.4, "r²SCAN-D4": 2.19, "B2GP-PLYP-D3(BJ)": 2.54, "CCSD(T)": 2.51}, {"member": "e⁻ + GeMe(NH2)3 → Ge(NH2)3⁻ + CH3", "ωB97M-V": 1.79, "PBE0-D3(BJ)": 1.83, "r²SCAN-D4": 1.62, "B2GP-PLYP-D3(BJ)": 1.83, "CCSD(T)": 1.84}], "agreement": {"margin": 0.05, "all methods": {"on_each_member's_sign": {"agree": 3, "disagree": 0}, "on_each_pair's_order": {"agree": 3, "disagree": 0}}, "PBE0-D3(BJ) against ωB97M-V": {"on_each_member's_sign": {"agree": 3, "disagree": 0}, "on_each_pair's_order": {"agree": 3, "disagree": 0}, "mean_difference": -0.107, "mean_absolute_difference_as_percent_of_the_mean_size": 6.9, "mean_absolute_difference_in_changes_between_members_as_percent_of_their_mean_size": 20.2}, "r²SCAN-D4 against ωB97M-V": {"on_each_member's_sign": {"agree": 3, "disagree": 0}, "on_each_pair's_order": {"agree": 3, "disagree": 0}, "mean_difference": -0.32, "mean_absolute_difference_as_percent_of_the_mean_size": 16.5, "mean_absolute_difference_in_changes_between_members_as_percent_of_their_mean_size": 20.2}, "B2GP-PLYP-D3(BJ) against ωB97M-V": {"on_each_member's_sign": {"agree": 3, "disagree": 0}, "on_each_pair's_order": {"agree": 3, "disagree": 0}, "mean_difference": -0.02, "mean_absolute_difference_as_percent_of_the_mean_size": 2.4, "mean_absolute_difference_in_changes_between_members_as_percent_of_their_mean_size": 7.9}, "CCSD(T) against ωB97M-V": {"on_each_member's_sign": {"agree": 3, "disagree": 0}, "on_each_pair's_order": {"agree": 3, "disagree": 0}, "mean_difference": -0.0667, "mean_absolute_difference_as_percent_of_the_mean_size": 5.1, "mean_absolute_difference_in_changes_between_members_as_percent_of_their_mean_size": 19.3}}}]}